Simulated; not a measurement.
{"formula": "AgUVO6", "space_group": "P2_1/c", "property": "effective masses", "method": {"name": "r²SCAN without spin–orbit coupling or phonons, as the bare bands' conductivity masses, averaged over each edge's carriers at 300 K", "program": "The DFT code and BoltzTraP2 26.3.1"}, "notes": ["A carrier's mass is the harmonic mean over directions.", "The distance to the next band is the least at one k-point, among the states within 0.1 eV of the edge.", "Values are capped at 50 mₑ. A heavier mass is only rough, and the interpolation's noise can make it far too light.", "In reality an actinide's 5f bands are much changed by spin–orbit coupling and by correlation, which are left out, so the figures for any edge that is made of them are only a rough guide.", "Coordinates of k are in the reciprocal axes of the conventional cell.", "The remaining notes are on the crystal's structure and ground state.", "Where empty 5f levels set the gap, that in r²SCAN can be far narrower than a hybrid functional's, and we haven't tested it against measurement.", "With spin–orbit coupling a gap in r²SCAN is usually too narrow, so it needn't be nearer the real one than the gap without."], "caution": "Some of these results are doubtful; see the notes after them.", "values": {"electron_mass_mₑ": 6.6, "electron_masses_by_direction_mₑ": {"along b": 3.6, "along c": 5.7, "normal to the bc plane": "over 50"}, "electron_density_of_states_mass_mₑ": 8.0, "effective_density_of_conduction_states_at_300_K_per_cm3": 5.7e+20, "conduction_bottom_at": "Γ", "distance_to_the_next_conduction_band_eV": 0.0, "hole_mass_mₑ": 9.0, "hole_masses_by_direction_mₑ": {"at 5° from a": 5.0, "along b": 14, "at 5° from the normal to the ab plane": 15}, "hole_density_of_states_mass_mₑ": 11, "effective_density_of_valence_states_at_300_K_per_cm3": 9.4e+20, "valence_top_at": "near k = (0.07, 0, 0.23)", "distance_to_the_next_valence_band_eV": 0.0}, "structure": {"cell": {"a": 6.083, "b": 8.304, "c": 10.442, "beta": 95.39}, "sites": [["Ag", "4e", 0.0228, 0.2161, 0.3206], ["U", "4e", 0.4885, 0.0197, 0.1839], ["V", "4e", 0.3686, 0.6494, 0.9617], ["O", "4e", 0.1166, 0.6398, 0.9964], ["O", "4e", 0.2053, 0.0869, 0.1557], ["O", "4e", 0.2274, 0.0491, 0.7832], ["O", "4e", 0.3745, 0.71, 0.7924], ["O", "4e", 0.4501, 0.0615, 0.3989], ["O", "4e", 0.4539, 0.6525, 0.5089]], "relaxed_in": "r²SCAN", "starting_structure": "a measured one from the Crystallography Open Database"}, "ground_state": {"method": "r²SCAN", "program": "dft", "energy_above_hull_meV_per_atom": 0, "magnetic_order": "none"}, "notes_on_the_results": {"notes": ["Electrons, whose edge lies at Γ: 3.63 mₑ along b, 5.66 along c and 690 normal to the bc plane, with a harmonic mean of 6.61. Their density-of-states mass, with all bands and valleys, is 7.98 mₑ. At the edge's own wavevector, the next band lies 0.10 eV higher. Among the states within 0.1 eV of the edge, that vertical distance falls to zero.", "The valence band comes within 0.02 eV of its top at Γ too.", "HSE06 puts the valence top at zone-boundary point k = (0.5, 0.5, 0), so the holes' masses may differ from these.", "The gap of these bands, 1.85 eV, is well under HSE06's with spin–orbit coupling, 3.20, so their edges may be other states than the real ones, or have other shapes.", "The remaining notes are on the crystal's structure and ground state.", "The ground state's band edges weren't searched for again with spin–orbit coupling, so its gap with that may be too wide."], "on_the_method": {"known_error": "We have no test on bands as narrow as its electrons' and holes', whose masses depend strongly on the functional, and whose real carriers often hop as small polarons."}}, "run_times": {"this_property": ["r²SCAN single point with band energies, 5 runs (36 atoms, 24 k-points): from 29 s (bands at 38 k-points) to 2.9 min (bands at 190 k-points) on 16 vCPUs (Intel Xeon), summing to 8.1 min.", "r²SCAN single point with band energies (36 atoms, 24 k-points, bands at 1 k-point): 33 s on 4 vCPUs (Intel Xeon).", "BoltzTraP2, band interpolation and Boltzmann transport (36 atoms, 21 bands, 445 irreducible k-points): 5 s on 4 vCPUs (AMD EPYC).", "Together these used 2.2 vCPU-hours."]}}